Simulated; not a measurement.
{"fragment": "HCO", "formula": "CHO", "face": "Al₃Ti(110)", "about": "Part of a network of reactions for the thermal atomic layer deposition of Al3Ti on itself. The slab was cut from the crystal at rev-vdW-DF2's lattice (a = 3.833, c = 8.610 Å), and is 8.1 Å thick, with its lowest 57% of atoms held and Al outermost. In rev-vdW-DF2 it had the lowest surface energy of 23 endings of 9 low-index faces that aren't polar, each in its smallest cell, at chemical potentials midway between those of the film's equilibria with its two neighbouring solids. In rev-vdW-DF2's tests of this slab with Cl, CO and an adatom, a finer k-mesh than the energies' moved an energy of adsorption by up to 0.03 eV (1.9%), a wider cell (where the site was the same) by 0.007 eV (0.5%), and more held layers by 0.07 eV (4.5%), where the percentages are of those energies' mean size.", "method": "Plane-wave PAW DFT. rev-vdW-DF2 made the structures and vibrations, from starts that learned potentials proposed, and r²SCAN+rVV10, optB88-vdW and RPBE are single points on those structures. optB88-vdW is close kin to rev-vdW-DF2, so their agreement shows little, and RPBE has no dispersion, so it binds large fragments too weakly. A star marks what is adsorbed. Each fragment is alone in its cell on a clean face, where a film that grows is crowded and rough. Energies are electronic, with no zero-point energy unless they say so. The slab is Al66Ti18, with its lowest 48 atoms held, in a cell of 1.40 nm² by 22.5 Å, with a dipole correction. Its k-mesh is 2×2 shifted for structures and 3×3 shifted for energies, which are extrapolated from a Gaussian smearing of 0.2 eV. Each energy had a search for lower electronic states. rev-vdW-DF2's also tested for a magnet, and the other methods have spin only where it found one. Free molecules and solids were relaxed in rev-vdW-DF2 too, in cells and meshes of their own, and each method has one cutoff for them and the slab. Atoms count as bonded within 1.22 times the sum of their covalent radii plus 0.1 Å, and hollows of different stacking aren't told apart. Wavenumbers are with the slab held still, so by the reduced mass the stretch of a bond to one of its atoms is too low, by up to about half where that atom is much the lighter.", "search": "The learned potential PET-MAD relaxed 40 starts, which were made by docking it at random sites. It then tried 16 changes to the lowest. Another learned potential relaxed 96 more starts. DFT relaxed 5 of the proposed structures.", "known_errors": ["Against 9 binding energies of H, O and small molecules on Ru, Rh and Ir, derived from measurements, the mean absolute error was 0.33 eV (29% of the mean size) in rev-vdW-DF2, 0.49 (43%) in r²SCAN+rVV10, 0.33 (29%) in optB88-vdW and 0.29 (25%) in RPBE. In rev-vdW-DF2, all of them were too strong. RPBE's error is mostly that of NH₃ and two alkanes, which it binds too weakly or not at all. In rev-vdW-DF2, 7 differences between them of over 0.2 eV (0.61 on average) were 25% off, and 100% had the right sign. So rev-vdW-DF2 missed our pass mark (0.2 eV and 25%, with differences under 50% off and 85% right in sign). Trends between faces are barely tested. No measured case had a halogen, a precursor or a large ligand, or was on Mo or a compound.", "A random 75 early fragments were searched again, about three times as hard and from another seed. In rev-vdW-DF2 that found a state over 0.1 eV lower (3% of a mean formation energy) in 6 of them, by at most 0.8 eV. The larger ones among them had had about 50 to 65 starts on PET-MAD, where later ones have 112."], "first_starts_that_became_something_else_on_PET-MAD": {"CO* + H*": 2}, "formation_energy_eV": {"reaction": "CH4(g) + H2O(g) → HCO* + 2.5 H2(g)", "rev-vdW-DF2": 1.36, "r²SCAN+rVV10": 1.55, "optB88-vdW": 1.23, "RPBE": 2.07, "range": "0.84 eV, 54% of their mean size (0.32 eV without RPBE)", "signs": "agree"}, "in_rev-vdW-DF2": {"bonded": "C to 2 Al and 1 Ti; O to 2 Al", "bonds_to_the_slab_Å": {"C1–Ti(s)": [2.08], "C1–Al(s)": [2.18, 2.19], "O3–Al(s)": [1.88, 1.88]}, "own_bonds_Å": {"C1–H2": 1.1, "C1–O3": 1.5}, "bader_charge_e": -1.96, "bader_charges_e": {"C1": -0.66, "H2": 0.04, "O3": -1.35}, "work_function_eV": {"clean": 4.3, "with_it": 4.26}, "d_band_centre_of_the_bonded_atoms_when_clean_eV": 1.23, "largest_move_of_a_slab_atom_Å": 0.21, "wavenumbers_cm-1": "199 210 356 386 438 719 757 1158 2994", "poses_and_their_eV_above_it_on_the_structures_mesh": [["C to 2 Al and 1 Ti; O to 2 Al", 0.0], ["C to 1 Al and 1 Ti; O to 1 Al and 1 Ti", 0.04], ["C to 2 Al and 1 Ti; H to 1 Ti; O to 1 Al", 0.22], ["C to 2 Al and 1 Ti; O to 2 Al and 1 Ti", 0.26]], "structure_Å": "C1 0.00 0.00 0.78; H2 0.00 -0.62 1.68; O3 0.00 1.42 1.24; Ti(s) 0.00 -0.81 -1.14; Al(s) 1.46 1.46 0.07; Al(s) -1.46 1.46 0.07"}, "run_times": ["a search for a fragment's poses with the learned potential PET-MAD (87 atoms): 162 s on 16 vCPUs (AMD EPYC).", "relaxations with a learned potential, and not DFT (87 atoms): 17 s on one shared H100.", "rev-vdW-DF2 relaxation of a slab, 6 runs (84 to 87 atoms): 22 to 231 s each on 16 vCPUs (AMD EPYC, Intel Xeon).", "rev-vdW-DF2 single point on a slab, with a search for lower electronic states, 4 runs (84 to 87 atoms): 23 to 653 s each on 16 vCPUs (AMD EPYC, Intel Xeon).", "r²SCAN+rVV10 single point on a slab, with a search for lower electronic states, 2 runs (84 to 87 atoms): 110 to 371 s each on 16 vCPUs (AMD EPYC, Intel Xeon).", "optB88-vdW single point on a slab, with a search for lower electronic states, 2 runs (84 to 87 atoms): 43 to 102 s each on 16 vCPUs (AMD EPYC, Intel Xeon).", "RPBE single point on a slab, with a search for lower electronic states, 2 runs (84 to 87 atoms): 26 to 31 s each on 16 vCPUs (AMD EPYC).", "rev-vdW-DF2 force constants of an adsorbate by finite differences in the DFT code (87 atoms): 287 s on 16 vCPUs (Intel Xeon)."]}